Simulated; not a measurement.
{"formula": "NiSi", "space_group": "Pnma", "property": "the elastic constants, and the bulk, shear and Young's moduli", "method": {"name": "small strains, starting from the crystal as relaxed in vdW-DF2", "program": "VASP 6.6.1", "run_in": "vdW-DF2", "as_run": ["VASP strained the relaxed crystal, in vdW-DF2."], "in_general": "The cell is strained slightly along each independent direction, its atoms are relaxed, and the elastic constants are read from the stresses, in the ground state's own method and magnetic order. The moduli are Hill's means for a dense polycrystal at 0 K. They say how a perfect crystal gives at first, and nothing of when it yields or breaks. Our DFT code, VASP or ABINIT gives the forces and stresses, and our own scripts fit the constants to them. Outside our DFT code they also relax the atoms, and they correct VASP's stress for its cutoff."}, "notes": ["VASP strained the relaxed crystal, in vdW-DF2."], "values": {"bulk_modulus_in_GPa": 121, "shear_modulus_in_GPa": 65, "Young's_modulus_in_GPa": 166}, "structure": {"cell": {"a": 5.317, "b": 3.416, "c": 5.848}, "sites": [["Ni", "4c", 0.0032, 0.25, 0.1946], ["Si", "4c", 0.1847, 0.25, 0.5785]], "relaxed_in": "vdW-DF2", "starting_structure": "a measured one from the Crystallography Open Database"}, "notes_on_the_results": {"notes": ["Elastic constants in GPa (atoms relaxed under strains of about 2%, x along a and y in the plane of a and b): C₁₁ = 206, C₁₂ = 109, C₁₃ = 76.3, C₂₂ = 160, C₂₃ = 89.6, C₃₃ = 180, C₄₄ = 72.1, C₅₅ = 102, C₆₆ = 86.9.", "A polycrystal, by Hill's mean: bulk modulus 121 GPa, shear modulus 65.1 GPa, Young's modulus 166 GPa, Poisson's ratio 0.27."]}, "run_times": {"this_calculation": ["The learned potential PET-OMat, finite-difference Hessian to precondition DFT's relaxation, 6 runs (8 atoms): 13 to 14 s each on 4 vCPUs (AMD EPYC), summing to 81 s.", "VASP, vdW-DF2 relaxation in a fixed cell for the elastic constants, 6 runs (8 atoms, 3,120 k-points, 3 steps): 35 to 44 min each on 16 vCPUs, summing to 3.9 h.", "Together these used 62 vCPU-hours."]}}